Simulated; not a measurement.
{"formula": "FePd7Cu4", "space_group": "P-3m1", "property": "orbital make-up of the electronic states", "method": {"name": "r²SCAN, with Löwdin's projections of the states", "program": "our DFT code", "known_error": "In our tests on 61 crystals, our DFT code and VASP agreed within 0.05 eV on a centre and 1 point on a share nine times in ten, but another choice of orbitals often changes a share by 10 to 60% of itself, and typically moves a centre by 0.1 eV, or by 0.3 for an early metal's d and 0.7 for a metal's p."}, "notes": ["Our DFT code projects the states on free atoms' orbitals, made orthogonal by Löwdin's method, and our own script averages over energy, so counts and shares are approximate.", "A shell's centre is the mean energy of the middle 80% of its filled states, over all its element's atoms, and its marks are the means around their 10% and 90% points. Its count includes its share of the bonds, so a formally empty shell has one too.", "Energies are from the Fermi level, and states are counted down to −12 eV. A shell may have gaps between its marks, so its centre is a mean and needn't be a level. Weight in a distant band can pull a mark far out, and the centre too.", "Densities of states are of both spins, and are converged to about 5%, except beside narrow peaks and in dips. Those at the Fermi level are averaged over about 0.1 eV, so beside a steep edge they take in its tail.", "The rest of the states lies in shells that aren't named, such as most elements' outer s, or in no orbital, as between the atoms. Most metals' empty p shells aren't projected on, so their neighbours' counts and shares take in part of that weight.", "The remaining notes are on the crystal's structure and ground state.", "r²SCAN puts the magnetic metals Cr, Fe and Co too low in energy beside many of their compounds, so one that has been made can seem unstable, most of all where that element is among its competing phases.", "r²SCAN can give a metal moments that are too large, or that the real one lacks, and can choose the wrong order."], "caution": "The crystal's structure or ground state is in some doubt; see the notes after the results.", "structure": {"cell": {"a": 4.261, "c": 10.454}, "sites": [["Fe", "1a", 0, 0, 0], ["Pd", "1b", 0, 0, 0.5], ["Pd", "2c", 0, 0, 0.2377], ["Pd", "2d", "1/3", "2/3", 0.0791], ["Pd", "2d", "1/3", "2/3", 0.3464], ["Cu", "2d", "1/3", "2/3", 0.591], ["Cu", "2d", "1/3", "2/3", 0.8282]], "relaxed_in": "r²SCAN", "starting_structure": "a calculated one from the Alexandria database"}, "values": {"filled_shells": {"Fe 3d": {"electrons_per_atom": 6.3, "centre_eV": -4.14, "lower_mark_eV": -5.6, "upper_mark_eV": -1.5}, "Pd 4d": {"electrons_per_atom": 9.4, "centre_eV": -2.7, "lower_mark_eV": -4.7, "upper_mark_eV": -0.7}, "Cu 3d": {"electrons_per_atom": 9.8, "centre_eV": -2.21, "lower_mark_eV": -3.9, "upper_mark_eV": -1.0}}, "states_at_the_fermi_level_per_eV_per_atom": 0.46, "mean_states_per_eV_per_atom_in_ranges_from_the_fermi_level": {"−1.5 to 0 eV": 1.73, "−0.3 to 0 eV": 0.52, "0 to 0.3 eV": 0.42, "0 to 1.5 eV": 0.47}, "shares_at_the_fermi_level_percent": {"Pd 4d": 46, "Fe 3d": 16, "Cu 3d": 10, "the rest": 27}, "states_at_the_fermi_level_per_eV_per_atom_of_its_element": {"Fe 3d": 0.89, "Pd 4d": 0.37, "Cu 3d": 0.14}}, "ground_state": {"method": "r²SCAN", "program": "our DFT code", "energy_above_hull_meV_per_atom": 48, "magnetic_order": "antiferromagnetic", "kind_of_order_is_decided_in_this_method": false}, "notes_on_the_results": {"notes": ["Within 1.5 eV of the Fermi level the density of states, per eV and atom and averaged over about 0.1 eV, is highest (3.83) at the lower end of that range. Within 1.5 eV of the Fermi level it is lowest (0.32) at +1.45 eV.", "The remaining notes are on the crystal's structure and ground state.", "The magnetic order is undecided, since the lowest states are too close to rank with confidence."]}, "run_times": {"this_property": ["Our DFT code, r²SCAN single point with density of states (24 atoms, 300 k-points, 1,296-point k-mesh for the density of states, spin-polarised): 92 s on 16 vCPUs (AMD EPYC)."]}}